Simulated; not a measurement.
{"material": "amorphous SiO₂/largely crystalline HfO₂ with an oxide layer of 50% Ce and 50% Gd", "family": "dipole layers between amorphous silica and largely crystalline hafnia", "design": {"dopant": "Ce", "codopant": "Gd", "share": 50}, "added_cations_1e14_per_cm2": {"Ce": 3.63, "Gd": 3.63}, "method": "Learned potentials made this structure. NEP89 quenched the two films, and PET-MAD relaxed them, and then, with every mass set to 25 u, melted the middle of the stack at 5000 K, held it at 3200 K for 4.5 ps, cooled it to 1400 K in 9 ps and then to 100 K, and relaxed it. r²SCAN in VASP at 420 eV (PAW, Γ point, dipole correction) then relaxed it for up to 12 steps, towards 0.12 eV/Å. Atoms tagged 0 stayed where the potentials put them, and those tagged 2 moved as one body. A threshold shift is the vacuum step of a blank, which is the same stack with a layer of HfO₂, less this stack's. The learned potential is poor for open 4f shells, so it melted Y in place of Gd, and only the DFT relaxation tells the two apart. There Gd is trivalent, with its 4f electrons held in the core, so their levels are left out of the gap. Our DFT code has no PAW file of Eu, Gd or Yb with 4f in the core, so VASP calculated these cells. The undoped ones are our DFT code's.", "check_against_measurements": "This method missed its check: for six elements, differences between mean shifts were 0.32 V off, where 0.25 was allowed and predicting no change gives 0.44. That supports a large change's direction, and not its size. The other quantities are unchecked. No measured shift was compared for Ce. Measured with Gd alone, in other stacks: about −0.35 V from a cap of unknown dose, though +0.11 V without the gate's silicon overlayer (Caraveo-Frescas et al., Applied Physics Letters, 2012).", "limits": "There is no silicon channel, gate metal or fixed charge, and the layer was put at the interface by hand. The potentials have no explicit long-range electrostatics. PET-MAD's energies favour large dipoles more than r²SCAN's do, so it probably exaggerates differences between layers. The slab's free faces can set its gap. The melt's height is fixed by an assumed volume for each oxide, which the added thickness mostly repeats.", "note": "This is one small glass. Its step scatters from glass to glass by 0.6 to 1.2 V, depending on the layer, so only the mean of many is a prediction. A state's shares are of its weight inside VASP's PAW spheres, and another division would give other shares.", "zero_of_the_shifts": "The blank only adds HfO₂ to HfO₂, which should shift nothing, yet its vacuum step lies 0.26 ± 0.05 V from that of the stack with no layer, for an unknown cause. So the zero of these shifts is unsure by about that much, and those from the blank were mostly more negative than the measured ones.", "threshold_shift_of_all_cells_V": {"mean": -0.372, "standard_error": 0.061, "cells": 125, "mean_from_the_stack_with_no_layer": -0.116}, "r2SCAN": {"vacuum_step_hafnia_less_silica_eV": -0.653, "slab_gap_eV": 1.481, "highest_filled_state_shares": {"Si": 0.0, "O": 0.95, "Hf": 0.05, "Ce": 0.0, "Gd": 0.0}, "lowest_empty_state_shares": {"Si": 0.0, "O": 0.01, "Hf": 0.0, "Ce": 0.99, "Gd": 0.0}, "threshold_shift_V": -0.742, "largest_force_left_eV_per_angstrom": 0.388, "dopants": {"Ce": {"effective_coordination_number": 4.93, "oxygen_bond_angstrom": 2.222, "share_of_its_oxygens_on_Si": 0.25, "share_of_its_oxygens_on_Hf": 0.6}, "Gd": {"effective_coordination_number": 5.08, "oxygen_bond_angstrom": 2.302, "share_of_its_oxygens_on_Si": 0.42, "share_of_its_oxygens_on_Hf": 0.53}}, "Si_O_Si_bridges": 43, "oxygens_on_one_Si": 10, "O_O_bonds": 0}, "structure_from_the_learned_potentials": {"cell_angstrom": [10.5, 10.5, 29.0], "elements": "Si O O Si O O O O O O O O O O Si O O O O Si O Si O Si O O O Si O O Si O Si Si O O O O O Si O O Si Si Si Si Si O O O O O O Si Si O O O Si Si Si Si O O O O O O Si Si O O O O Hf O O Hf Hf O O Hf O O O O O Hf Hf O O Hf Hf O O Hf O O O O O Hf O O O Hf Hf Hf O O Hf O O O Hf O O O O O O O O Hf O Hf Hf Hf Hf O O O O O O O O Hf Hf Hf Hf O O O O O O O Ce Gd O Gd Gd O O O Ce Gd Ce O O O O Ce O O", "tags": "1001111100110100100000001010110110011001000101000001100100111100111110012212212222211111122211212111212122211212122211221122112121112212122211111111111111111111111111", "positions_angstrom": [[5.529, 5.152, 9.834], [6.033, 1.217, 6.237], [3.886, 8.082, 8.553], [3.132, 3.287, 10.999], [1.644, 1.245, 13.556], [0.415, 6.34, 11.793], [0.111, 0.026, 9.527], [6.969, 4.537, 10.3], [4.447, 2.524, 7.964], [1.002, 2.716, 5.2], [3.612, 2.576, 12.372], [7.599, 2.259, 11.315], [8.086, 0.843, 7.923], [1.378, 8.063, 9.649], [3.244, 1.565, 8.493], [6.092, 9.52, 7.769], [1.695, 4.044, 11.36], [9.304, 9.105, 7.972], [6.905, 5.936, 5.966], [1.547, 9.244, 5.804], [5.449, 5.414, 8.216], [9.769, 4.477, 8.433], [0.288, 3.91, 7.333], [2.596, 6.413, 5.927], [7.094, 0.11, 12.816], [10.462, 9.365, 5.525], [8.271, 10.439, 10.402], [6.982, 0.121, 6.939], [8.781, 3.036, 19.718], [4.265, 4.249, 10.355], [2.14, 1.703, 5.815], [9.493, 4.06, 11.596], [4.943, 6.944, 12.166], [4.805, 9.402, 8.74], [7.857, 9.764, 5.871], [8.956, 3.301, 9.197], [4.017, 10.448, 12.755], [8.753, 5.523, 7.743], [1.642, 5.239, 5.329], [3.238, 1.298, 13.344], [5.622, 3.816, 6.064], [9.032, 7.354, 5.908], [8.516, 5.862, 6.179], [8.122, 0.788, 11.827], [4.952, 2.414, 6.413], [3.905, 2.419, 16.023], [9.152, 8.893, 6.337], [4.192, 6.049, 5.908], [2.104, 0.169, 5.263], [2.278, 7.878, 5.222], [9.487, 4.816, 5.318], [2.805, 2.119, 9.932], [0.134, 9.134, 11.866], [5.515, 5.344, 6.58], [2.284, 7.912, 8.304], [5.014, 9.609, 10.356], [2.138, 6.531, 7.482], [2.01, 1.713, 7.451], [9.056, 10.404, 8.968], [0.901, 9.431, 10.486], [0.322, 4.939, 11.074], [8.204, 3.547, 10.618], [3.814, 0.082, 8.331], [1.738, 9.137, 7.408], [0.177, 5.229, 9.513], [9.45, 1.12, 12.767], [5.46, 6.537, 10.678], [2.38, 10.078, 10.805], [3.768, 9.559, 11.417], [0.465, 4.179, 5.743], [3.65, 2.209, 5.466], [3.638, 7.983, 11.867], [7.436, 10.065, 23.733], [2.188, 3.054, 23.751], [7.746, 8.318, 19.704], [2.188, 10.058, 23.738], [4.631, 6.551, 23.8], [2.552, 8.385, 19.702], [6.06, 3.054, 22.259], [9.875, 3.058, 23.797], [7.435, 3.061, 23.727], [0.815, 10.059, 22.267], [9.877, 6.561, 23.79], [8.25, 8.602, 14.869], [5.598, 6.687, 16.386], [9.076, 8.191, 18.018], [3.638, 3.005, 19.815], [5.162, 3.165, 18.417], [7.758, 4.851, 19.68], [2.188, 6.561, 23.749], [4.631, 3.049, 23.794], [0.817, 3.06, 22.276], [2.513, 4.8, 19.67], [1.1, 10.072, 20.126], [10.2, 4.809, 21.981], [5.168, 9.953, 18.07], [2.224, 8.306, 21.787], [2.806, 6.329, 15.315], [8.89, 10.028, 19.839], [6.357, 10.02, 20.12], [7.472, 8.308, 21.782], [10.342, 6.579, 18.486], [10.199, 8.31, 21.975], [1.1, 6.5, 20.118], [2.227, 4.811, 21.794], [8.73, 8.309, 23.364], [3.48, 1.301, 23.372], [7.635, 1.222, 19.631], [3.73, 8.188, 17.938], [7.474, 4.816, 21.778], [2.38, 1.359, 19.626], [4.631, 10.051, 23.797], [8.883, 6.57, 19.988], [9.877, 10.059, 23.79], [8.727, 1.309, 23.361], [7.471, 1.31, 21.775], [7.26, 5.374, 14.882], [6.404, 8.31, 18.189], [10.199, 1.312, 21.977], [4.944, 1.302, 21.976], [6.163, 1.286, 18.23], [6.328, 6.574, 20.123], [4.949, 4.805, 21.984], [3.48, 8.301, 23.373], [6.339, 3.081, 20.128], [5.072, 6.571, 18.427], [8.727, 4.809, 23.364], [10.266, 10.029, 18.278], [6.061, 10.055, 22.264], [1.107, 3.076, 20.085], [3.892, 4.877, 18.097], [9.026, 5.067, 17.941], [2.224, 1.314, 21.787], [4.948, 8.303, 21.982], [6.405, 4.86, 18.209], [7.437, 6.56, 23.743], [0.07, 3.271, 15.851], [0.818, 6.56, 22.272], [6.066, 6.555, 22.27], [3.483, 4.802, 23.377], [1.364, 4.917, 15.932], [3.646, 1.781, 17.499], [1.048, 1.175, 18.132], [3.605, 6.602, 19.935], [8.941, 1.116, 17.923], [5.892, 7.694, 13.172], [0.307, 6.636, 16.378], [4.015, 1.421, 14.752], [10.17, 2.946, 18.063], [0.141, 2.814, 13.683], [5.308, 3.233, 16.24], [4.916, 5.169, 15.098], [2.041, 8.26, 16.267], [2.93, 3.632, 15.555], [3.608, 10.205, 19.466], [1.133, 8.337, 18.272], [10.143, 9.613, 14.053], [6.213, 9.455, 14.334], [7.846, 6.714, 16.125], [1.203, 4.83, 18.059], [5.102, 9.846, 16.149], [1.496, 8.434, 14.149], [4.188, 5.716, 12.935], [1.991, 6.614, 13.155], [0.913, 4.867, 13.947], [0.254, 9.797, 16.123]]}, "structure_after_r2SCAN": {"cell_angstrom": [10.5, 10.5, 29.0], "elements": "Si O O Si O O O O O O O O O O Si O O O O Si O Si O Si O O O Si O O Si O Si Si O O O O O Si O O Si Si Si Si Si O O O O O O Si Si O O O Si Si Si Si O O O O O O Si Si O O O O Hf O O Hf Hf O O Hf O O O O O Hf Hf O O Hf Hf O O Hf O O O O O Hf O O O Hf Hf Hf O O Hf O O O Hf O O O O O O O O Hf O Hf Hf Hf Hf O O O O O O O O Hf Hf Hf Hf O O O O O O O Ce Gd O Gd Gd O O O Ce Gd Ce O O O O Ce O O", "tags": "1001111100110100100000001010110110011001000101000001100100111100111110012212212222211111122211212111212122211212122211221122112121112212122211111111111111111111111111", "positions_angstrom": [[5.55, 5.12, 9.805], [6.033, 1.217, 6.237], [3.886, 8.082, 8.553], [3.11, 3.344, 10.955], [1.704, 1.312, 13.44], [0.376, 6.369, 11.824], [0.146, 0.03, 9.495], [6.933, 4.418, 10.305], [4.447, 2.524, 7.964], [1.002, 2.716, 5.2], [3.664, 2.706, 12.338], [7.639, 2.177, 11.356], [8.086, 0.843, 7.923], [1.383, 8.034, 9.648], [3.244, 1.565, 8.493], [6.092, 9.52, 7.769], [1.656, 4.059, 11.278], [9.304, 9.105, 7.972], [6.905, 5.936, 5.966], [1.547, 9.244, 5.804], [5.449, 5.414, 8.216], [9.769, 4.477, 8.433], [0.288, 3.91, 7.333], [2.596, 6.413, 5.927], [7.172, -0.104, 12.827], [10.462, 9.365, 5.525], [8.325, 10.403, 10.415], [6.982, 0.121, 6.939], [9.265, 3.158, 19.506], [4.213, 4.307, 10.27], [2.14, 1.703, 5.815], [9.484, 4.068, 11.587], [5.036, 6.896, 12.085], [4.805, 9.402, 8.74], [7.857, 9.764, 5.871], [8.973, 3.281, 9.2], [4.064, 10.594, 12.656], [8.753, 5.523, 7.743], [1.642, 5.239, 5.329], [3.309, 1.408, 13.279], [5.622, 3.816, 6.064], [9.032, 7.354, 5.908], [8.516, 5.862, 6.179], [8.166, 0.694, 11.877], [4.952, 2.414, 6.413], [4.216, 2.593, 15.876], [9.152, 8.893, 6.337], [4.192, 6.049, 5.908], [2.104, 0.169, 5.263], [2.278, 7.878, 5.222], [9.487, 4.816, 5.318], [2.819, 2.115, 9.938], [0.213, 9.134, 11.834], [5.515, 5.344, 6.58], [2.284, 7.912, 8.304], [5.095, 9.672, 10.323], [2.138, 6.531, 7.482], [2.01, 1.713, 7.451], [9.073, 10.402, 8.966], [0.948, 9.434, 10.442], [0.299, 4.988, 11.065], [8.206, 3.473, 10.629], [3.814, 0.082, 8.331], [1.738, 9.137, 7.408], [0.138, 5.275, 9.507], [9.48, 1.084, 12.818], [5.565, 6.533, 10.607], [2.448, 10.031, 10.737], [3.86, 9.636, 11.388], [0.465, 4.179, 5.743], [3.65, 2.209, 5.466], [3.862, 8.071, 11.889], [7.982, 10.208, 23.456], [2.735, 3.197, 23.473], [8.262, 8.474, 19.444], [2.735, 10.201, 23.461], [5.178, 6.694, 23.522], [3.029, 8.454, 19.454], [6.607, 3.197, 21.982], [10.422, 3.201, 23.519], [7.982, 3.204, 23.449], [1.362, 10.202, 21.99], [10.424, 6.704, 23.513], [8.666, 8.489, 14.801], [6.181, 6.889, 16.071], [9.626, 8.38, 17.854], [4.182, 3.19, 19.581], [5.684, 3.321, 18.148], [8.27, 4.99, 19.426], [2.734, 6.704, 23.472], [5.178, 3.192, 23.517], [1.364, 3.203, 21.998], [3.086, 4.965, 19.418], [1.614, 10.149, 19.85], [10.747, 4.952, 21.704], [5.618, 10.072, 17.911], [2.771, 8.449, 21.51], [3.12, 6.579, 15.187], [9.39, 10.186, 19.638], [6.86, 10.172, 19.858], [8.019, 8.451, 21.505], [10.851, 6.763, 18.247], [10.745, 8.453, 21.698], [1.656, 6.715, 19.846], [2.774, 4.954, 21.517], [9.277, 8.452, 23.087], [4.027, 1.444, 23.095], [8.133, 1.352, 19.365], [4.288, 8.272, 17.805], [8.02, 4.959, 21.5], [2.938, 1.527, 19.361], [5.178, 10.194, 23.52], [9.411, 6.711, 19.725], [10.424, 10.202, 23.512], [9.274, 1.452, 23.084], [8.018, 1.452, 21.498], [7.738, 5.175, 14.663], [6.905, 8.503, 17.939], [10.746, 1.455, 21.7], [5.491, 1.445, 21.698], [6.623, 1.404, 17.962], [6.872, 6.707, 19.834], [5.496, 4.948, 21.707], [4.026, 8.444, 23.095], [6.85, 3.241, 19.834], [5.632, 6.72, 18.177], [9.274, 4.952, 23.087], [10.791, 10.154, 18.108], [6.608, 10.198, 21.987], [1.656, 3.224, 19.807], [4.46, 5.039, 17.833], [9.557, 5.17, 17.766], [2.77, 1.456, 21.51], [5.494, 8.446, 21.704], [6.968, 5.005, 17.879], [7.984, 6.703, 23.466], [0.412, 3.461, 15.733], [1.365, 6.702, 21.995], [6.613, 6.698, 21.992], [4.029, 4.945, 23.1], [1.722, 5.125, 15.76], [4.048, 2.002, 17.388], [1.571, 1.294, 17.923], [4.165, 6.706, 19.702], [9.452, 1.232, 17.723], [6.057, 7.339, 13.212], [0.438, 6.682, 16.076], [4.026, 1.506, 14.711], [10.7, 3.067, 17.918], [0.232, 2.929, 13.611], [5.697, 3.288, 15.956], [5.31, 5.337, 14.856], [2.874, 8.751, 15.975], [3.313, 3.868, 15.448], [4.09, 10.333, 19.218], [1.712, 8.435, 17.904], [10.448, 9.685, 14.006], [6.538, 9.096, 14.44], [8.476, 6.465, 15.897], [1.74, 5.056, 17.835], [5.097, 9.841, 15.98], [1.909, 8.663, 13.933], [4.167, 5.688, 12.738], [2.102, 6.751, 13.026], [1.222, 4.945, 13.808], [0.76, 9.971, 15.962]]}, "run_times": ["melt and quench of 2 cells with the learned potential PET-MAD, 64 runs (166 atoms): 2,301 to 6,951 s each on 4 vCPUs (AMD EPYC, Intel Xeon).", "r²SCAN relaxation in VASP, 128 runs (166 atoms): 1,410 to 22,341 s each on 16 vCPUs (AMD EPYC, Intel Xeon).", "HSE06 single point in VASP, 4 runs (166 atoms): 1,555 to 2,785 s each on 16 vCPUs (AMD EPYC, Intel Xeon)."]}